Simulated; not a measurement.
{"series": "Loss of OH from M(OH) as a radical, in the gas", "what_changes": "the central atom, M", "about": "These values are gathered from the members' own records, and the series may have further members that aren't given here. A pair of members is compared in the methods that have both. The methods disagree on it if two put it in opposite orders, each by more than any stated margin, and it's otherwise too close to tell if one is within that margin. Signs are counted likewise. A percentage is null where the mean size is within the margin. Agreement between methods doesn't show that they're right.", "quantities": [{"quantity": "the reaction's enthalpy at 298 K, in kJ/mol", "methods_and_checks": [{"for": ["Li(OH)", "Zn(OH)", "Cd(OH)", "B(OH)", "Al(OH)", "Ga(OH)", "In(OH)", "Si(OH)", "Ge(OH)", "Sn(OH)", "Pb(OH)", "P(OH)", "As(OH)", "Sb(OH)", "Bi(OH)", "S(OH)", "Se(OH)", "Te(OH)"], "about": "Single points, in Gaussian bases, on PBE0-D3(BJ) structures, with shared vibrational and spin–orbit terms. CCSD(T) is in a triple-zeta basis, with MP2's correction to quadruple zeta. A member may never have been made. The check that follows covers only the members that are marked as within it. On 36 measured main-group bond enthalpies (nearly all to H, halogens or alkyls, and none of them to Ga or In), ωB97M-V is off by a mean of 10 kJ/mol (3.1%), and passes the marks that were set beforehand."}, {"for": ["Ti(OH)", "Zr(OH)", "Hf(OH)", "Ta(OH)", "Cu(OH)", "Ag(OH)"], "about": "Single points, in Gaussian bases, on PBE0-D3(BJ) structures, with shared vibrational and spin–orbit terms. CCSD(T) is in a triple-zeta basis, with MP2's correction to quadruple zeta. A member may never have been made. The check that follows covers only the members that are marked as within it. On 30 measured transition metals' bond enthalpies (nearly all to F, Cl or methyl, and none of them to Zr or Hf), ωB97M-V is off by a mean of 18 kJ/mol (4.8%), and passes the marks that were set beforehand."}], "members": [{"member": "Li(OH)", "ωB97M-V": 430.8, "PBE0-D3(BJ)": 403.4, "r²SCAN-D4": 410.0, "ωB97M(2)": 423.9, "CCSD(T)": 429.3}, {"member": "Ti(OH)", "note": "In ωB97M-V the broken-symmetry doublet (a mixture of spins, with ⟨S²⟩ = 0.96 in ωB97M-V) of Ti(OH) is only 6 kJ/mol higher, which is too little to be sure of its spin. The methods disagree on the spin of Ti: the quintet is lower in r²SCAN-D4. Every value is for the triplet.", "ωB97M-V": 426.8, "PBE0-D3(BJ)": 459.4, "r²SCAN-D4": 491.8, "ωB97M(2)": 429.3, "CCSD(T)": 420.7}, {"member": "Zr(OH)", "note": "Zr has a degenerate ground state, whose spin–orbit lowering (about 9 kJ/mol to first order) is treated only roughly, and may be missed in part or wholly. Every method shares that error. The methods disagree on the spin of Zr: the quintet is lower in PBE0-D3(BJ) and r²SCAN-D4. Every value is for the triplet.", "ωB97M-V": 503.7, "PBE0-D3(BJ)": 501.2, "r²SCAN-D4": 502.5, "ωB97M(2)": 508.0, "CCSD(T)": 508.5}, {"member": "Hf(OH)", "note": "Hf(OH) has a degenerate ground state, whose spin–orbit lowering (about 17 kJ/mol to first order) is treated only roughly, and may be missed in part or wholly. Every method shares that error. Hf has a degenerate ground state, whose spin–orbit lowering (about 37 kJ/mol to first order) is treated only roughly, and may be missed in part or wholly. Every method shares that error.", "ωB97M-V": 527.2, "PBE0-D3(BJ)": 520.7, "r²SCAN-D4": 526.7, "ωB97M(2)": 536.6, "CCSD(T)": 541.2}, {"member": "Ta(OH)", "note": "Ta(OH) has a degenerate ground state, whose spin–orbit lowering (about 10 kJ/mol to first order) is treated only roughly, and may be missed in part or wholly. Every method shares that error. Ta has a degenerate ground state, whose spin–orbit lowering (about 47 kJ/mol to first order) is treated only roughly, and may be missed in part or wholly. Every method shares that error. CCSD(T) is unsure for Ta(OH), whose T1 diagnostic is 0.043. The DFT code warned of Ta(OH) in CCSD(T) (reference not lowest), so that method's value is less sure.", "ωB97M-V": 446.4, "PBE0-D3(BJ)": 450.0, "r²SCAN-D4": 453.8, "ωB97M(2)": 459.0, "CCSD(T)": 459.2}, {"member": "Cu(OH)", "note": "CCSD(T) is unsure for Cu(OH), whose T1 diagnostic is 0.041. The DFT code warned of Cu in CCSD(T) (reference not lowest), so that method's value is less sure.", "ωB97M-V": 312.6, "PBE0-D3(BJ)": 290.5, "r²SCAN-D4": 314.4, "ωB97M(2)": 318.8, "CCSD(T)": 316.8}, {"member": "Ag(OH)", "ωB97M-V": 243.2, "PBE0-D3(BJ)": 218.0, "r²SCAN-D4": 230.6, "ωB97M(2)": 238.2, "CCSD(T)": 234.1}, {"member": "Zn(OH)", "ωB97M-V": 175.0, "PBE0-D3(BJ)": 178.6, "r²SCAN-D4": 193.7, "ωB97M(2)": 184.2, "CCSD(T)": 178.5}, {"member": "Cd(OH)", "ωB97M-V": 142.9, "PBE0-D3(BJ)": 138.4, "r²SCAN-D4": 152.5, "ωB97M(2)": 141.6, "CCSD(T)": 127.0}, {"member": "B(OH)", "ωB97M-V": 666.2, "PBE0-D3(BJ)": 649.1, "r²SCAN-D4": 646.0, "ωB97M(2)": 661.5, "CCSD(T)": 644.1}, {"member": "Al(OH)", "ωB97M-V": 553.3, "PBE0-D3(BJ)": 526.6, "r²SCAN-D4": 532.1, "ωB97M(2)": 550.0, "CCSD(T)": 541.4}, {"member": "Ga(OH)", "ωB97M-V": 453.2, "PBE0-D3(BJ)": 442.1, "r²SCAN-D4": 450.2, "ωB97M(2)": 460.8, "CCSD(T)": 454.5}, {"member": "In(OH)", "note": "In has a degenerate ground state, whose spin–orbit lowering (about 19 kJ/mol to first order) is treated only roughly, and may be missed in part or wholly. Every method shares that error.", "ωB97M-V": 389.9, "PBE0-D3(BJ)": 379.3, "r²SCAN-D4": 387.2, "ωB97M(2)": 396.4, "CCSD(T)": 390.7}, {"member": "Si(OH)", "ωB97M-V": 496.9, "PBE0-D3(BJ)": 483.2, "r²SCAN-D4": 485.4, "ωB97M(2)": 491.2, "CCSD(T)": 484.5}, {"member": "Ge(OH)", "ωB97M-V": 404.6, "PBE0-D3(BJ)": 399.1, "r²SCAN-D4": 406.9, "ωB97M(2)": 410.4, "CCSD(T)": 401.1}, {"member": "Sn(OH)", "note": "Sn has a degenerate ground state, whose spin–orbit lowering (about 31 kJ/mol to first order) is treated only roughly, and may be missed in part or wholly. Every method shares that error.", "ωB97M-V": 344.8, "PBE0-D3(BJ)": 337.9, "r²SCAN-D4": 345.9, "ωB97M(2)": 350.2, "CCSD(T)": 342.0}, {"member": "Pb(OH)", "note": "Pb has a degenerate ground state, whose spin–orbit lowering (about 110 kJ/mol to first order) is treated only roughly, and may be missed in part or wholly. Every method shares that error.", "ωB97M-V": 266.7, "PBE0-D3(BJ)": 261.0, "r²SCAN-D4": 268.4, "ωB97M(2)": 273.0, "CCSD(T)": 266.6}, {"member": "P(OH)", "ωB97M-V": 373.8, "PBE0-D3(BJ)": 368.3, "r²SCAN-D4": 368.8, "ωB97M(2)": 361.4, "CCSD(T)": 351.0}, {"member": "As(OH)", "ωB97M-V": 316.4, "PBE0-D3(BJ)": 313.9, "r²SCAN-D4": 318.3, "ωB97M(2)": 317.2, "CCSD(T)": 301.8}, {"member": "Sb(OH)", "ωB97M-V": 300.2, "PBE0-D3(BJ)": 295.1, "r²SCAN-D4": 299.4, "ωB97M(2)": 301.0, "CCSD(T)": 288.3}, {"member": "Bi(OH)", "ωB97M-V": 264.4, "PBE0-D3(BJ)": 259.5, "r²SCAN-D4": 262.4, "ωB97M(2)": 266.3, "CCSD(T)": 255.8}, {"member": "S(OH)", "ωB97M-V": 328.9, "PBE0-D3(BJ)": 322.8, "r²SCAN-D4": 322.9, "ωB97M(2)": 321.5, "CCSD(T)": 309.2}, {"member": "Se(OH)", "ωB97M-V": 273.3, "PBE0-D3(BJ)": 274.5, "r²SCAN-D4": 276.7, "ωB97M(2)": 279.2, "CCSD(T)": 265.5}, {"member": "Te(OH)", "note": "Te has a degenerate ground state, whose spin–orbit lowering (about 27 kJ/mol to first order) is treated only roughly, and may be missed in part or wholly. Every method shares that error.", "ωB97M-V": 249.3, "PBE0-D3(BJ)": 248.4, "r²SCAN-D4": 249.5, "ωB97M(2)": 255.4, "CCSD(T)": 244.7}], "agreement": {"margin": 4.0, "all methods": {"on_each_member's_sign": {"agree": 24, "disagree": 0}, "on_each_pair's_order": {"agree": 264, "disagree": 8, "too_close_to_tell": 4}}, "PBE0-D3(BJ) against ωB97M-V": {"on_each_member's_sign": {"agree": 24, "disagree": 0}, "on_each_pair's_order": {"agree": 269, "disagree": 4, "too_close_to_tell": 3}, "mean_difference": -7.06, "mean_absolute_difference_as_percent_of_the_mean_size": 2.8, "mean_absolute_difference_in_changes_between_members_as_percent_of_their_mean_size": 8.8}, "r²SCAN-D4 against ωB97M-V": {"on_each_member's_sign": {"agree": 24, "disagree": 0}, "on_each_pair's_order": {"agree": 268, "disagree": 3, "too_close_to_tell": 5}, "mean_difference": 0.233, "mean_absolute_difference_as_percent_of_the_mean_size": 2.5, "mean_absolute_difference_in_changes_between_members_as_percent_of_their_mean_size": 10.5}, "ωB97M(2) against ωB97M-V": {"on_each_member's_sign": {"agree": 24, "disagree": 0}, "on_each_pair's_order": {"agree": 271, "disagree": 0, "too_close_to_tell": 5}, "mean_difference": 1.86, "mean_absolute_difference_as_percent_of_the_mean_size": 1.6, "mean_absolute_difference_in_changes_between_members_as_percent_of_their_mean_size": 5.0}, "CCSD(T) against ωB97M-V": {"on_each_member's_sign": {"agree": 24, "disagree": 0}, "on_each_pair's_order": {"agree": 269, "disagree": 2, "too_close_to_tell": 5}, "mean_difference": -5.58, "mean_absolute_difference_as_percent_of_the_mean_size": 2.4, "mean_absolute_difference_in_changes_between_members_as_percent_of_their_mean_size": 7.9}}}, {"quantity": "the length of the bond that breaks, in Å", "methods_and_checks": ["Relaxed in PBE0-D3(BJ), in the DFT code. On 33 measured gas-phase bond lengths, PBE0-D3(BJ) is off by a mean of 0.009 Å (0.5%), and passes the marks that were set beforehand."], "members": [{"member": "Li(OH)", "PBE0-D3(BJ)": 1.579}, {"member": "Ti(OH)", "PBE0-D3(BJ)": 1.833}, {"member": "Zr(OH)", "PBE0-D3(BJ)": 1.857}, {"member": "Hf(OH)", "PBE0-D3(BJ)": 1.857}, {"member": "Ta(OH)", "PBE0-D3(BJ)": 1.808}, {"member": "Cu(OH)", "PBE0-D3(BJ)": 1.763}, {"member": "Ag(OH)", "PBE0-D3(BJ)": 2.013}, {"member": "Zn(OH)", "PBE0-D3(BJ)": 1.813}, {"member": "Cd(OH)", "PBE0-D3(BJ)": 2.042}, {"member": "B(OH)", "PBE0-D3(BJ)": 1.296}, {"member": "Al(OH)", "PBE0-D3(BJ)": 1.678}, {"member": "Ga(OH)", "PBE0-D3(BJ)": 1.805}, {"member": "In(OH)", "PBE0-D3(BJ)": 2.022}, {"member": "Si(OH)", "PBE0-D3(BJ)": 1.65}, {"member": "Ge(OH)", "PBE0-D3(BJ)": 1.783}, {"member": "Sn(OH)", "PBE0-D3(BJ)": 1.985}, {"member": "Pb(OH)", "PBE0-D3(BJ)": 2.089}, {"member": "P(OH)", "PBE0-D3(BJ)": 1.636}, {"member": "As(OH)", "PBE0-D3(BJ)": 1.782}, {"member": "Sb(OH)", "PBE0-D3(BJ)": 1.969}, {"member": "Bi(OH)", "PBE0-D3(BJ)": 2.073}, {"member": "S(OH)", "PBE0-D3(BJ)": 1.626}, {"member": "Se(OH)", "PBE0-D3(BJ)": 1.774}, {"member": "Te(OH)", "PBE0-D3(BJ)": 1.952}]}]}